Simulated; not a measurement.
{"material": "amorphous SiO₂/largely crystalline HfO₂ with an oxide layer of Tl, at 3.6×10¹⁴ cations/cm²", "family": "thinner and thicker dipole layers between amorphous silica and largely crystalline hafnia", "design": {"dopant": "Tl", "codopant": null, "share": 50, "cations": 4}, "added_cations_1e14_per_cm2": {"Tl": 3.63}, "method": "Learned potentials made this structure. NEP89 quenched the two films, and PET-MAD relaxed them, and then, with every mass set to 25 u, melted the middle of the stack at 5000 K, held it at 3200 K for 4.5 ps, cooled it to 1400 K in 9 ps and then to 100 K, and relaxed it. r²SCAN at 500 eV (PAW, Γ point, dipole correction) then relaxed it for up to 12 steps, towards 0.12 eV/Å. Atoms tagged 0 stayed where the potentials put them, and those tagged 2 moved as one body. The undoped stacks' and crystalline oxides' values were calculated beforehand in the DFT code, with the same PAW files. A threshold shift is the vacuum step of a blank, which is the same stack with a layer of HfO₂, less this stack's. The blank's layer has as many cations as this one. What HSE06 adds to the blank is taken from a blank with eight. No cell was tested for whether bonds still join the silica to the hafnia.", "check_against_measurements": "At this dose the method failed its check. With La, Al and Y, mean shifts from the blank were 0.165 V off, where predicting no shift gives 0.166, though the three came out in the measured order. From the stack with no layer, which wasn't the check's zero, they were 0.05 V off. The measured values were interpolated or scaled from other doses, and the other elements and quantities are unchecked at this one. No measured shift was compared for Tl.", "limits": "There is no silicon channel, gate metal or fixed charge, and the layer was put at the interface by hand. The potentials have no explicit long-range electrostatics. PET-MAD's energies favour large dipoles more than r²SCAN's do, so it probably exaggerates differences between layers. The slab's free faces can set its gap. The melt's height is fixed by an assumed volume for each oxide, which the added thickness mostly repeats.", "note": "This is one small glass. Its step scatters from glass to glass by 0.6 to 1.2 V, depending on the layer, so only the mean of many is a prediction. A state's shares are as the DFT code divides it among the atoms, and another division would give other shares.", "zero_of_the_shifts": "The blank only adds HfO₂ to HfO₂, which should shift nothing, yet its vacuum step lies 0.21 ± 0.05 V from that of the stack with no layer, for an unknown cause. So the zero of these shifts is unsure by about that much, and those from the blank were mostly more negative than the measured ones.", "threshold_shift_of_all_cells_V": {"mean": -0.675, "standard_error": 0.078, "cells": 127, "mean_from_the_stack_with_no_layer": -0.463}, "r2SCAN": {"vacuum_step_hafnia_less_silica_eV": -0.266, "slab_gap_eV": 3.746, "highest_filled_state_shares": {"Si": 0.02, "O": 0.62, "Hf": 0.02, "Tl": 0.33}, "lowest_empty_state_shares": {"Si": 0.06, "O": 0.42, "Hf": 0.17, "Tl": 0.35}, "threshold_shift_V": -1.39, "largest_force_left_eV_per_angstrom": 1.491, "dopants": {"Tl": {"effective_coordination_number": 4.33, "oxygen_bond_angstrom": 2.683, "share_of_its_oxygens_on_Si": 0.82, "share_of_its_oxygens_on_Hf": 0.35}}, "Si_O_Si_bridges": 45, "oxygens_on_one_Si": 6, "O_O_bonds": 0}, "structure_from_the_learned_potentials": {"cell_angstrom": [10.5, 10.5, 28.0], "elements": "Si O O Si O O Si O O O O O O O O O O O Si Si O Si O O O O Si Si O O Si O O Si Si O Si O Si Si O O O O Si Si O O O O O O O Si Si O O O Si Si Si O O Si O O O Si O O O Si O O O O Hf O O O O Hf O O O O Hf O O O O O O Hf O Hf O O Hf O O O O Hf Hf Hf Hf Hf O Hf Hf Hf Hf O Hf Hf Hf O Hf O O O O Hf O Hf O O O O O O O O O O Hf O O Hf O Hf O O Tl O Tl Tl O Tl", "tags": "001001101000110110010000100110111011001001111000011011011100100101110101111211211112112222121222212212221121211121221122111221112212122211222112111111", "positions_angstrom": [[9.808, 4.388, 6.161], [6.827, 3.411, 7.955], [0.37, 6.182, 12.504], [0.954, 9.727, 6.608], [6.502, 7.398, 5.613], [5.055, 7.07, 9.967], [2.887, 4.475, 9.304], [2.878, 5.903, 8.517], [7.902, 7.346, 9.967], [0.759, 0.532, 5.623], [5.803, 4.938, 6.165], [9.678, 7.114, 7.616], [6.063, 4.845, 15.196], [4.13, 1.827, 11.831], [9.866, 4.404, 7.776], [2.934, 8.289, 9.354], [10.043, 0.903, 11.897], [4.779, 7.23, 7.45], [6.358, 0.833, 6.597], [10.037, 10.092, 10.871], [8.28, 4.0, 5.767], [10.03, 7.358, 6.053], [0.396, 3.266, 5.668], [7.738, 0.859, 7.495], [6.432, 4.983, 10.076], [0.888, 8.255, 5.927], [6.811, 3.658, 6.358], [0.334, 7.844, 12.654], [3.257, 10.014, 11.358], [4.859, 0.7, 7.313], [0.053, 3.97, 9.126], [1.787, 8.045, 11.87], [6.652, 1.003, 12.534], [3.263, 0.778, 7.747], [5.902, 3.663, 9.311], [2.469, 4.84, 10.917], [3.914, 7.117, 8.793], [10.159, 9.804, 7.631], [5.682, 2.187, 12.095], [6.037, 6.415, 6.808], [4.265, 3.652, 8.774], [0.405, 3.629, 12.251], [6.113, 2.589, 10.522], [1.61, 3.634, 8.805], [6.516, 6.534, 10.566], [0.844, 1.93, 6.473], [7.196, 6.24, 7.966], [6.655, 10.052, 5.616], [10.175, 5.834, 5.487], [1.743, 1.817, 11.062], [0.026, 5.24, 10.138], [2.39, 1.992, 7.036], [0.971, 9.849, 10.13], [3.127, 1.061, 10.893], [7.415, 8.677, 6.01], [9.755, 8.719, 11.663], [9.947, 2.743, 10.021], [3.406, 0.997, 9.314], [9.21, 0.554, 8.142], [8.287, 7.394, 8.385], [0.251, 2.276, 11.363], [6.299, 2.237, 5.752], [8.869, 8.301, 5.365], [2.248, 8.967, 10.643], [10.222, 1.77, 7.673], [5.486, 3.228, 13.348], [5.35, 2.664, 16.181], [5.009, 3.627, 14.875], [7.6, 8.695, 7.652], [8.989, 0.092, 9.705], [2.43, 9.941, 7.277], [0.892, 5.032, 11.509], [3.421, 3.986, 15.075], [8.036, 0.172, 16.967], [6.393, 5.445, 18.918], [6.3, 8.98, 22.623], [6.475, 4.237, 17.139], [2.832, 7.953, 18.831], [2.801, 8.982, 22.625], [9.832, 2.676, 18.819], [0.982, 5.473, 16.928], [9.836, 9.37, 17.317], [8.2, 2.976, 16.903], [4.546, 6.577, 20.621], [9.793, 7.962, 18.75], [1.097, 8.228, 17.005], [4.544, 2.579, 22.197], [9.798, 6.541, 22.582], [1.048, 9.301, 20.812], [2.798, 3.728, 22.635], [8.199, 5.48, 16.985], [6.295, 1.286, 22.568], [4.507, 5.155, 17.25], [2.798, 10.416, 21.092], [1.04, 1.331, 20.612], [6.3, 10.417, 21.095], [4.544, 1.326, 20.611], [10.487, 8.239, 14.125], [9.799, 10.421, 21.098], [9.8, 8.984, 22.63], [9.83, 5.435, 18.989], [4.549, 9.299, 20.806], [8.048, 1.33, 20.616], [4.55, 7.833, 22.202], [1.095, 1.578, 18.405], [8.07, 1.572, 18.446], [1.045, 2.579, 22.202], [2.647, 4.254, 16.956], [6.293, 3.728, 22.625], [1.075, 6.8, 18.505], [8.056, 6.827, 18.497], [9.828, 4.143, 17.412], [8.051, 7.833, 22.202], [6.293, 7.94, 18.784], [6.296, 5.168, 21.101], [2.797, 5.168, 21.108], [4.534, 6.711, 18.503], [6.289, 2.69, 18.606], [1.049, 7.835, 22.207], [9.796, 1.288, 22.573], [4.541, 8.127, 16.937], [2.803, 0.202, 18.955], [8.029, 8.222, 16.904], [9.798, 5.171, 21.108], [8.051, 6.579, 20.62], [2.811, 9.353, 17.409], [9.801, 0.152, 18.903], [6.323, 0.151, 18.946], [8.049, 4.053, 20.815], [8.052, 9.302, 20.81], [2.683, 5.428, 18.92], [2.798, 6.54, 22.578], [0.924, 2.971, 16.861], [2.794, 1.286, 22.563], [1.047, 4.054, 20.82], [6.301, 6.537, 22.573], [6.289, 9.343, 17.38], [1.07, 0.166, 16.993], [4.543, 4.05, 20.81], [8.046, 2.582, 22.202], [9.795, 3.73, 22.634], [4.64, 1.536, 18.41], [2.982, 2.671, 18.234], [1.044, 6.582, 20.624], [8.311, 1.307, 14.336], [4.558, 0.097, 17.012], [6.349, 9.845, 10.737], [4.574, 6.6, 13.5], [6.54, 6.791, 12.124], [8.365, 6.639, 14.331]]}, "structure_after_r2SCAN": {"cell_angstrom": [10.5, 10.5, 28.0], "elements": "Si O O Si O O Si O O O O O O O O O O O Si Si O Si O O O O Si Si O O Si O O Si Si O Si O Si Si O O O O Si Si O O O O O O O Si Si O O O Si Si Si O O Si O O O Si O O O Si O O O O Hf O O O O Hf O O O O Hf O O O O O O Hf O Hf O O Hf O O O O Hf Hf Hf Hf Hf O Hf Hf Hf Hf O Hf Hf Hf O Hf O O O O Hf O Hf O O O O O O O O O O Hf O O Hf O Hf O O Tl O Tl Tl O Tl", "tags": "001001101000110110010000100110111011001001111000011011011100100101110101111211211112112222121222212212221121211121221122111221112212122211222112111111", "positions_angstrom": [[9.808, 4.388, 6.161], [6.827, 3.411, 7.955], [0.564, 6.3, 12.59], [0.954, 9.727, 6.608], [6.502, 7.398, 5.613], [5.028, 6.931, 9.958], [2.907, 4.489, 9.315], [2.878, 5.903, 8.517], [7.883, 7.293, 9.973], [0.759, 0.532, 5.623], [5.803, 4.938, 6.165], [9.678, 7.114, 7.616], [7.728, 4.534, 14.376], [4.397, 1.889, 11.725], [9.866, 4.404, 7.776], [3.077, 8.404, 9.277], [10.22, 0.966, 11.867], [4.779, 7.23, 7.45], [6.358, 0.833, 6.597], [10.15, 10.147, 10.875], [8.28, 4.0, 5.767], [10.03, 7.358, 6.053], [0.396, 3.266, 5.668], [7.738, 0.859, 7.495], [6.422, 4.854, 10.109], [0.888, 8.255, 5.927], [6.811, 3.658, 6.358], [0.667, 7.961, 12.658], [3.322, 10.097, 11.352], [4.859, 0.7, 7.313], [0.08, 4.052, 9.145], [1.978, 8.017, 11.686], [6.721, 0.525, 12.046], [3.263, 0.778, 7.747], [5.902, 3.59, 9.26], [2.517, 4.881, 10.916], [3.914, 7.117, 8.793], [10.159, 9.804, 7.631], [6.019, 1.887, 11.715], [6.037, 6.415, 6.808], [4.265, 3.652, 8.774], [0.47, 3.725, 12.274], [6.268, 2.296, 10.143], [1.62, 3.685, 8.795], [6.492, 6.42, 10.562], [0.844, 1.93, 6.473], [7.196, 6.24, 7.966], [6.655, 10.052, 5.616], [10.175, 5.834, 5.487], [1.916, 1.983, 11.138], [0.066, 5.32, 10.174], [2.39, 1.992, 7.036], [1.057, 9.917, 10.078], [3.251, 1.155, 10.911], [7.415, 8.677, 6.01], [9.987, 8.798, 11.762], [10.043, 2.802, 10.047], [3.404, 1.023, 9.312], [9.21, 0.554, 8.142], [8.287, 7.394, 8.385], [0.387, 2.368, 11.376], [6.299, 2.237, 5.752], [8.869, 8.301, 5.365], [2.365, 9.066, 10.559], [10.222, 1.77, 7.673], [6.46, 3.006, 12.731], [6.506, 2.661, 15.528], [6.334, 3.67, 14.214], [7.6, 8.695, 7.652], [9.053, 0.086, 9.721], [2.43, 9.941, 7.277], [0.962, 5.126, 11.538], [4.85, 4.358, 14.313], [9.682, -0.002, 16.118], [8.089, 5.299, 18.089], [7.996, 8.843, 21.768], [8.129, 4.079, 16.396], [4.519, 7.826, 17.966], [4.498, 8.846, 21.77], [11.484, 2.553, 17.971], [2.651, 5.318, 16.119], [11.521, 9.147, 16.214], [9.823, 2.79, 16.051], [6.243, 6.44, 19.765], [11.508, 7.819, 17.747], [2.877, 8.036, 16.059], [6.241, 2.442, 21.342], [11.494, 6.404, 21.727], [2.744, 9.165, 19.956], [4.494, 3.591, 21.779], [9.828, 5.306, 16.151], [7.992, 1.15, 21.712], [6.211, 5.079, 16.451], [4.495, 10.28, 20.236], [2.737, 1.194, 19.757], [7.996, 10.281, 20.24], [6.24, 1.19, 19.756], [11.31, 8.617, 14.082], [11.496, 10.284, 20.242], [11.496, 8.848, 21.774], [11.503, 5.298, 18.129], [6.246, 9.163, 19.951], [9.745, 1.194, 19.76], [6.246, 7.696, 21.346], [2.72, 1.371, 17.563], [9.777, 1.376, 17.603], [2.742, 2.442, 21.347], [4.295, 4.117, 16.345], [7.989, 3.591, 21.769], [2.746, 6.693, 17.636], [9.751, 6.684, 17.654], [11.479, 3.979, 16.562], [9.747, 7.697, 21.347], [7.947, 7.802, 18.012], [7.993, 5.031, 20.246], [4.493, 5.032, 20.252], [6.225, 6.629, 17.683], [7.954, 2.53, 17.748], [2.745, 7.698, 21.352], [11.493, 1.152, 21.717], [6.252, 7.974, 16.061], [4.486, 0.044, 18.09], [9.613, 8.046, 16.129], [11.495, 5.034, 20.253], [9.748, 6.442, 19.764], [4.501, 9.226, 16.533], [11.502, 0.016, 17.976], [8.0, 0.027, 18.113], [9.745, 3.916, 19.959], [9.749, 9.165, 19.954], [4.364, 5.293, 18.083], [4.495, 6.403, 21.723], [2.625, 2.818, 16.076], [4.49, 1.149, 21.707], [2.744, 3.918, 19.964], [7.998, 6.401, 21.717], [7.972, 9.185, 16.591], [2.786, -0.005, 16.094], [6.24, 3.914, 19.954], [9.743, 2.445, 21.346], [11.492, 3.593, 21.779], [6.274, 1.404, 17.571], [4.6, 2.526, 17.589], [2.741, 6.445, 19.769], [8.442, 1.047, 14.033], [6.265, -0.028, 16.154], [6.205, 9.748, 10.142], [4.363, 6.699, 13.483], [6.459, 6.644, 12.111], [8.25, 6.831, 13.724]]}, "run_times": ["melt and quench of 2 cells with the learned potential PET-MAD, 64 runs (150 atoms): 1,851 to 4,333 s each on 4 vCPUs (AMD EPYC, Intel Xeon).", "r²SCAN relaxation, 127 runs (150 atoms): 107 to 1,980 s each on 16 vCPUs (AMD EPYC, Intel Xeon).", "HSE06 single point, 4 runs (150 atoms): 478 to 861 s each on 16 vCPUs (AMD EPYC, Intel Xeon)."]}